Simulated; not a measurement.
{"formula": "Pd7Ga3", "space_group": "C2/m", "property": "Bader charges", "method": {"name": "r²SCAN, with Bader's analysis of the density", "program": "our DFT code", "known_error": "In our tests on over 100 crystals, our DFT code's and VASP's mean charges of an element differed by 0.01 e in the median, and by about 0.3 e at most, in perchlorates, where our DFT code's match a calculation with all the electrons."}, "notes": ["Sites are numbered by element in the order of the structure's list, and are given only where an element's atoms differ by 0.05 e or more.", "A Bader charge is not an oxidation state: in a salt it's usually smaller, and in an alloy it also counts how the atoms share the space.", "Our own script averages the atoms' charges, and gives any maximum of the density on a bond between two like atoms of a non-metal or metalloid to those atoms.", "Electrons between the atoms, as in an electride, count as an atom's unless the density has a maximum there."], "values": {"mean_charges_e": {"Pd": -0.29, "Ga": 0.68}, "charges_of_unlike_sites_e": {"Pd1": -0.32, "Pd2": -0.32, "Pd3": -0.28, "Pd4": -0.26}, "mean_basin_volumes_Å3": {"Pd": 16.0, "Ga": 11.5}}, "structure": {"cell": {"a": 13.595, "b": 4.078, "c": 5.472, "beta": 105.09}, "sites": [["Pd", "2a", 0, 0, 0], ["Pd", "4i", 0.2059, 0, 0.6385], ["Pd", "4i", 0.3736, 0, 0.1123], ["Pd", "4i", 0.4183, 0, 0.6429], ["Ga", "2c", 0, 0, 0.5], ["Ga", "4i", 0.1911, 0, 0.1643]], "relaxed_in": "r²SCAN", "starting_structure": "a calculated one from the Materials Project"}, "ground_state": {"method": "r²SCAN", "program": "our DFT code", "energy_above_hull_meV_per_atom": 1, "magnetic_order": "none"}, "run_times": {"this_property": ["Our DFT code, r²SCAN single point with Bader charges (10 atoms, 675 k-points): 25 s on 16 vCPUs (AMD EPYC)."]}}